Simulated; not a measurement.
{"formula": "Ni2IrSn", "space_group": "P4/mmm", "property": "Mössbauer parameters", "of": {"nucleus": "193Ir"}, "method": {"name": "r²SCAN", "program": "dft", "known_error": "These runs use the DFT code's usual PAW data, as the ground state did."}, "notes": ["The hyperfine field rests on the calculated magnetic order, leaves out its orbital and dipolar parts, which can be as large, and isn't given as a value. It has hardly been tested at this nucleus, and may be several times off.", "Spin–orbit coupling is left out, which can move the gradients at and beside Ir and Sn. In our tests it moved some heavy elements' by next to nothing, and Bi's in Bi₂Se₃ by over half.", "The gradients are those of the magnetic state, whose order, uneven filling of the orbitals or slight distortion can give a site a gradient or an asymmetry that the structure's symmetry forbids.", "The remaining notes are on the crystal's structure and ground state.", "r²SCAN can give a metal moments that are too large, or that the real one lacks, and can choose the wrong order."], "structure": {"cell": {"a": 3.8, "c": 3.796}, "sites": [["Ni", "2e", 0, 0.5, 0.5], ["Ir", "1a", 0, 0, 0], ["Sn", "1c", 0.5, 0.5, 0]], "relaxed_in": "r²SCAN", "starting_structure": "a calculated one from the Alexandria database"}, "values": {"sites": {"Ir": {"isomer_shift_mm_per_s": -0.41, "quadrupole_splitting_mm_per_s": -2.68, "Vzz_1e21_V_per_m2": -17.4, "asymmetry": 0, "Vzz_axis": "along c", "contact_hyperfine_field_T": null}}}, "ground_state": {"method": "r²SCAN", "program": "dft", "energy_above_hull_meV_per_atom": 49, "magnetic_order": "ferromagnetic"}, "notes_on_the_results": {"notes": ["The parameters are for atoms at rest. Velocities are for the γ ray of 73 keV. The splitting has the sign of eQVzz, for the ground level's tabulated quadrupole moment Q of +751 mb (Stone, IAEA, INDC(NDS)-0833, 2021).", "At Ir the calculation gives a contact hyperfine field of −47.9 T, counted as positive along the crystal's net spin moment.", "By Löwdin's projections in the DFT code, Ir's d orbitals hold 8.21 electrons, and dxy + dx²−y² − (dxz + dyz)/2 − dz² is −0.05, with z along the axis of Vzz. These counts move charge from anions to cations, so they compare only between sites with like neighbours, and to about 0.03 electron. A positive imbalance makes Vzz more positive, but uneven p orbitals, which aren't counted, often outweigh it.", "The isomer shift is against Ir metal, from the density at the nucleus by a straight line that is fitted to the measured shifts of 7 sites. So few sites make the known error itself unsure, and five of them are complex ions, which we calculated in salts of our own choice."]}, "run_times": {"this_property": ["r²SCAN single point with electric field gradients (4 atoms, 17,640 k-points, spin-polarised): 73 s on 16 vCPUs (Intel Xeon).", "r²SCAN single point with electric field gradients on a coarser k-mesh as a check (4 atoms, 6,750 k-points, spin-polarised): 75 s on 4 vCPUs (Intel Xeon).", "r²SCAN single point (4 atoms, 3,888 k-points, spin-polarised): 85 s on 4 vCPUs (AMD EPYC).", "Together these used 30 vCPU-minutes."]}}